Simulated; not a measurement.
{"formula": "Ca2Ga2O5", "space_group": "Ima2", "property": "Seebeck coefficient against doping and temperature", "of": {"carriers": "holes"}, "method": {"name": "Boltzmann equation at a constant relaxation time, on HSE06's bands with spin–orbit coupling, as our own script fitted them to its levels and r²SCAN's", "program": "The DFT code and BoltzTraP2 26.3.1", "known_error": "In our only tests with gaps over 1 eV in r²SCAN, on three oxides and TiCoSb, whose gaps reach 2.2 eV, it fell short of all 14 measured coefficients, typically by a third."}, "notes": ["BoltzTraP2 interpolated the bands from 275 k-points that symmetry leaves distinct, and misses further points near the edges by about 1 meV.", "Each mass is that of one parabolic band with as many holes and the same conductivity or Seebeck coefficient.", "While one sign of carrier conducts, the coefficient depends on how the relaxation time changes with energy, and not on its length. The second set of values has scattering in proportion to the density of states, which in doped crystals missed measurements by more, nearly always falling short, and sometimes had the wrong sign.", "The highest power factor is sought among the dopings of 10¹⁷ to 10²¹ per cm³ that give the coefficient the carriers' own sign, and leave the Fermi level within 0.5 eV of the gap.", "Doping only moves the Fermi level in the static crystal's bands, which is crude at 10²¹ per cm³. Phonon drag and polarons are left out, and whether the crystal can be so doped or so heated isn't calculated.", "The remaining notes are on the crystal's structure and ground state.", "The gap in r²SCAN is typically 20 to 30% too narrow, by our tests."], "caution": "Some of these results are doubtful; see the notes after them.", "values": {"net_doping_per_cm3": [1e+18, 1e+19, 1e+20, 1e+21], "seebeck_coefficient_microvolt_per_K": {"300 K": [596, 398, 201, 40], "600 K": [658, 460, 262, 78], "900 K": [695, 497, 299, 109]}, "seebeck_coefficient_with_scattering_by_density_of_states_microvolt_per_K": {"300 K": [586, 388, 191, 30], "600 K": [645, 446, 248, 60], "900 K": [676, 477, 279, 81]}, "seebeck_coefficient_by_axis_microvolt_per_K": {"a": {"300 K": [550, 355, 186, 158], "600 K": [830, 642, 461, 289], "900 K": [1016, 828, 629, 404]}, "b": {"300 K": [589, 390, 193, 35], "600 K": [650, 452, 254, 74], "900 K": [693, 495, 298, 122]}, "c": {"300 K": [597, 399, 202, 41], "600 K": [659, 461, 263, 78], "900 K": [695, 497, 299, 108]}}, "conductivity_over_relaxation_time_1e18_per_ohm_m_s": {"300 K": [0.029, 0.29, 2.9, 26], "600 K": [0.028, 0.28, 2.8, 25], "900 K": [0.026, 0.26, 2.6, 23]}, "conductivity_over_relaxation_time_by_axis_1e18_per_ohm_m_s": {"a": {"300 K": [2.9e-06, 2.9e-05, 0.00023, 0.0048], "600 K": [4.1e-06, 4.2e-05, 0.00044, 0.013], "900 K": [1.3e-05, 0.00013, 0.0014, 0.032]}, "b": {"300 K": [0.011, 0.11, 1.1, 8.3], "600 K": [0.0098, 0.097, 0.95, 7.8], "900 K": [0.0089, 0.089, 0.87, 7.6]}, "c": {"300 K": [0.077, 0.77, 7.7, 70], "600 K": [0.074, 0.74, 7.3, 66], "900 K": [0.07, 0.69, 6.9, 62]}}, "fermi_level_below_the_valence_band_top_eV": {"300 K": [-0.13, -0.07, 0.0, 0.17], "600 K": [-0.29, -0.17, -0.05, 0.16], "900 K": [-0.47, -0.29, -0.11, 0.15]}, "conductivity_mass_in_electron_masses": {"300 K": [0.96, 0.96, 0.97, 1.1], "600 K": [1.0, 1.0, 1.0, 1.1], "900 K": [1.1, 1.1, 1.1, 1.2]}, "seebeck_mass_in_electron_masses": {"300 K": [2.2, 2.2, 2.1, 1.4], "600 K": [1.8, 1.8, 1.7, 1.4], "900 K": [1.6, 1.6, 1.6, 1.3]}, "highest_power_factor_over_relaxation_time_1e10_W_per_m_K2_s": {"300 K": 12, "600 K": 23, "900 K": 33}, "doping_at_that_power_factor_per_cm3": {"300 K": 1e+20, "600 K": 3e+20, "900 K": 4e+20}, "seebeck_coefficient_at_that_power_factor_microvolt_per_K": {"300 K": 169, "600 K": 171, "900 K": 172}, "gap_of_these_bands_eV": 4.02}, "structure": {"cell": {"a": 14.581, "b": 5.57, "c": 5.351}, "sites": [["Ca", "8c", 0.1071, 0.0276, 0], ["Ga", "4a", 0, 0, 0.4884], ["Ga", "4b", 0.25, 0.5706, 0.0354], ["O", "4b", 0.25, 0.6238, 0.3855], ["O", "8c", 0.0142, 0.7458, 0.2401], ["O", "8c", 0.1411, 0.0702, 0.4581]], "relaxed_in": "r²SCAN", "starting_structure": "a calculated one from the Materials Project"}, "ground_state": {"method": "r²SCAN", "program": "dft", "energy_above_hull_meV_per_atom": 9, "magnetic_order": "none"}, "notes_on_the_results": {"notes": ["The bands are r²SCAN's, corrected by a fit to HSE06's own levels at 38 k-points. Near the edges the fit misses a point that is left out of it by about 1 meV, on average.", "The bands have a gap of 4.02 eV, against a gap of 3.00 eV in r²SCAN with spin–orbit coupling.", "Within 0.3 eV of their top, the valence bands have maxima at Γ (one valley).", "The values without an axis are for grains of all orientations side by side. It can conduct under 5% as well along a as it does at best, so the coefficient there is of little use."]}, "run_times": {"this_property": ["r²SCAN+SOC single point with band energies, 6 runs (18 atoms, 48 k-points): from 29 s (bands at 8 k-points) to 77 s (bands at 78 k-points) on 16 vCPUs (AMD EPYC), summing to 5.9 min.", "Gaussian-process model of a hybrid's correction to the bands, 3 runs: 2 to 3 s each on 4 vCPUs (AMD EPYC), summing to 7 s.", "HSE06+SOC single point with band energies, 3 runs (18 atoms, 3×3×3 k-mesh, light settings): from 7.2 min to 11 min (both of those: bands at 9 k-points) on 16 vCPUs (AMD EPYC), summing to 25 min.", "BoltzTraP2, band interpolation and Boltzmann transport (18 atoms, 18 bands, 275 irreducible k-points): 8 s on 4 vCPUs (AMD EPYC).", "BoltzTraP2, band interpolation and search for valleys (18 atoms, 18 bands, 275 irreducible k-points): 4 s on 4 vCPUs (AMD EPYC).", "Together these used 8.3 vCPU-hours."]}}